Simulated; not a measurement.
{"property": "hyperfine couplings of a paramagnetic defect, as ESR and ENDOR would see them", "host": "silicon", "formula": "Si", "defect": "B on a site of Si next to an interstitial Cr", "symbol": "B_Si–Cr_i", "charge": 0, "spin_S": "5/2", "method": "Every coupling is calculated by DFT, and not measured, in the plane-wave PAW program VASP 6.6.1 (a patched build), with the tensors as in Szász, Hornos, Marsman and Gali (Phys. Rev. B 88, 075202). Each is under its method's name: the screened hybrid HSE06; DD-PBE0, an unscreened hybrid with a share of 1/ε∞ = 0.089 of exact exchange (with ε∞ from HSE06 in our DFT code); the meta-GGA r²SCAN; or the GGA PBEsol. With less exact exchange a trapped carrier tends to spread further. The cell has 216 sites, on r²SCAN's lattice from our DFT code, with the Γ point alone, a cutoff of 400 eV and the PAW files B, Cr_pv and Si_GW. The starting structure and the spin came from an earlier search over sites, shapes and spins, in r²SCAN and HSE06 in our DFT code. HSE06 relaxed it at that spin, aiming at forces under 0.05 eV/Å. Each method was then made self-consistent at that one structure and spin, from HSE06's orbitals. To show the one k-point's error, which is probably smaller in the hybrids, PBEsol was also run on a 2×2×2 Monkhorst–Pack mesh. The contact term includes VASP's perturbative term for the core's polarisation at B and Cr, which VASP finds with a GGA's potential in every method. It leaves out the frozen core's polarisation at Si. No zero-field splitting is given, since this method can't give one for spins on heavier atoms or on separate anions. The calculation is scalar-relativistic, with no spin–orbit coupling, and so has no g shift and no orbital term. It has no vibrations either. Nuclear spins, moments and abundances are from EasySpin's table, after Stone (IAEA INDC(NDS)-0658 and 0650).", "lab_check": "For transition-metal guests' own nuclei, the method missed its check against 28 measured couplings: HSE06's median error in a coupling's size was 39%, with 8 within 30%. DD-PBE0's was 39%, r²SCAN's 51% and PBEsol's 48%. Even the 16 d³ and d⁵ ions of V to Fe, which have little orbital moment, were all too small in size in HSE06, by 30 to 57%. The 5 d⁷ and d⁸ ions of Co, Ni and Cu, whose orbital term is left out, were all too large, by 15 to 216%. For nuclei other than transition-metal guests' own, the method passed its check against 73 measured couplings of 45 centres: HSE06's median error in a coupling's size was 7%, with 65 within 30%. DD-PBE0's was 7%, r²SCAN's 10% and PBEsol's 19%. HSE06's median error in 16 measured quadrupole couplings' sizes was 8%, and 58 of 71 centres had the point group of their source's model. Signs weren't checked, and many of the measured values were read from abstracts or from others' tables. Another 8 measured centres have no finished calculation.", "known_error": "In tests in HSE06 on a few centres, the largest coupling of the atom with the most spin changed by up to 7% in a cell twice as large (5 centres, in SiC, AlN, Si₃N₄ and HfO₂), by up to 3% with a higher cutoff and finer grids (9 centres), and by under 1% when relaxed further (10). In the first two of those tests, weaker couplings changed by up to 11% and 6%. All of those were at the Γ point. For five more centres in smaller cells of InGaZnO₄, In₂O₃ and ZnO, three of them at a mean-value point, the higher cutoff and finer grids changed none by over 4%. In narrower gaps the spin reaches further, and the errors are larger: for Se⁺ in Si, in PBEsol, 512 sites on a mesh changed the nearest Si's coupling by about 20%, and a weaker one by over a factor of two. Each PAW file was tested on a few small radicals or free ions, against all-electron X2C in PySCF in the same functional, with the coupling's operator by our own code. Each isotope below has VASP's error in a for the worst test with s-like spin, and for the worst with pure p or d spin, whose a comes from polarisation alone, where there was such a test. Those errors are percentages of the all-electron HSE06 value, and a positive one lies on the side away from zero. With p or d spin, much of r²SCAN's and PBEsol's difference from HSE06 in a is this error in the core's treatment, so b and the atoms' spins compare the functionals more fairly. The field gradients weren't tested in that way. Quadrupole couplings of B, Zn, Ga, Ge and In may be somewhat off. Searching 61 defects again, with three times the random moves, found a lower state at 7 of their 183 stable charges (4%).", "definitions": "Couplings are for H = S·A·I, with the state's whole spin S, and include the sign of the isotope's magnetic moment. The isotropic part a is the contact term. The axial part b is half of the dipolar principal value of largest size, so an axial tensor has a + 2b along its axis and a − b across it. At g = 2, 28.0 MHz splits a line by 1 mT. Vzz is the electric field gradient's principal value of largest size, and η is |Vxx − Vyy|/|Vzz|. In the methods other than HSE06, b and Vzz are from the principal values whose axes lie nearest to HSE06's. An atom's spin is the net spin, in electrons, of all the space that is nearer to it than to any other atom, so a vacancy's is shared among its neighbours. The parts by angular momentum are those within its PAW sphere, which misses much of a diffuse orbital and can take in some of a neighbour's. Places are in Å from the defect's middle. They and the axes are in the Cartesian frame of the primitive cell below. A small v is a vacancy.", "notes": ["Spin lies in the d shell of Cr. Except in high-spin d⁵ and octahedral d³, the missing orbital term can change its couplings by up to a factor of three, or even their sign."], "structure_in_HSE06": {"in_words": "One B lies on a 4-fold site of Si, with 4 Si at 2.07 to 2.17 Å and 1 Cr at 2.25 Å. One Cr lies between the sites, with 1 B at 2.25 Å and 9 Si at 2.47 to 2.79 Å. Those two atoms are 2.25 Å apart.", "atoms_as_element_x_y_z_spin": ["B 0.65 -0.65 -0.65 0.06", "Cr -0.65 0.65 0.65 3.85", "Si 1.84 -1.84 -1.84 0.01", "Si -0.58 0.58 -1.94 0.06", "Si 1.94 0.58 0.58 0.06", "Si -0.58 -1.94 0.58 0.06", "Si -2.10 -0.74 2.10 0.11", "Si 0.74 2.10 2.10 0.11", "Si -2.10 2.10 -0.74 0.11", "Si -0.72 0.71 3.44 0.05", "Si -3.44 0.71 0.72 0.05", "Si -0.72 3.44 0.72 0.05"]}, "spin_on_all_atoms_by_element": {"HSE06": {"B": 0.07, "Cr": 3.85, "Si": 1.09}, "DD-PBE0": {"B": 0.08, "Cr": 3.54, "Si": 1.38}, "r²SCAN": {"B": 0.08, "Cr": 3.59, "Si": 1.33}, "PBEsol": {"B": 0.1, "Cr": 3.1, "Si": 1.79}, "PBEsol on the mesh": {"B": 0.1, "Cr": 3.27, "Si": 1.64}}, "isotopes": {"⁵³Cr": {"I": "3/2", "γ/2π_MHz/T": -2.411, "Q_barn": -0.15, "natural_abundance_percent": 9.501, "tests_on_radicals": {"with pure d spin": {"all_electron_a_in_HSE06_MHz": 62.9, "VASP's_error_percent": {"HSE06": 1, "r²SCAN": 27, "PBEsol": 7}}}}, "¹¹B": {"I": "3/2", "γ/2π_MHz/T": 13.663, "Q_barn": 0.04059, "natural_abundance_percent": 80.1, "tests_on_radicals": {"with s-like spin": {"all_electron_a_in_HSE06_MHz": 375, "VASP's_error_percent": {"HSE06": 1, "r²SCAN": 2, "PBEsol": 4}}, "with pure p spin": {"all_electron_a_in_HSE06_MHz": -22.0, "VASP's_error_percent": {"HSE06": 99, "r²SCAN": -81, "PBEsol": 5}}, "VASP's_error_in_b_in_HSE06_percent": 2}}, "²⁹Si": {"I": "1/2", "γ/2π_MHz/T": -8.465, "natural_abundance_percent": 4.6832, "tests_on_radicals": {"with s-like spin": {"all_electron_a_in_HSE06_MHz": -416, "VASP's_error_percent": {"HSE06": 1, "r²SCAN": -5, "PBEsol": 2}}, "with pure p spin": {"all_electron_a_in_HSE06_MHz": -145, "VASP's_error_percent": {"HSE06": 3, "r²SCAN": -15, "PBEsol": 8}}, "VASP's_error_in_b_in_HSE06_percent": -1}}}, "about_the_shells": "No symmetry was imposed on the runs. The approximate point group has those of the crystal's operations that keep the nearby atoms within 0.07 Å (0.2 Å in a flexible network, if its bonds match), and the main spins and their couplings within 15%, in HSE06 or on a mesh if one was run. Spins and tensors are averaged over it, since the supercell and its k-point often have less symmetry than the defect. Where they split like nuclei by more than that, the group found is too low. A shell is the nuclei of one element that lie about as far from the defect's middle and whose principal values match within about 5% of the largest, by symmetry or by chance. Its values are their mean, and its place, neighbours and axis are those of one of them. Only the defect's own atoms, those with the most spin and the most strongly coupled are given, and none that lies nearly as close to the defect's image in the next cell. The values are for one frozen structure, whose spin can be gathered on fewer atoms than ESR finds. A real centre that hops or tunnels between like distortions shows their average, and one on another of the host's sites may differ.", "approximate_point_group": "C3v", "shells": [{"nucleus": "⁵³Cr", "count": 1, "role": "the defect's own and the one with the most spin in HSE06", "place_Å": "-0.65 0.65 0.65", "neighbours": "1 B at 2.25 Å and 9 Si at 2.47 to 2.79 Å", "spin_on_each_atom": {"HSE06": 3.848, "DD-PBE0": 3.538, "r²SCAN": 3.588, "PBEsol": 3.103, "PBEsol on the mesh": 3.268}, "spin_in_its_sphere_in_HSE06": {"s": 0.032, "p": 0.04, "d": 3.623}, "isotropic_a_MHz": {"HSE06": 16.6, "DD-PBE0": 14.1, "r²SCAN": 7.36, "PBEsol": 12.7, "PBEsol on the mesh": 13.2}, "core's_part_of_a_in_HSE06_MHz": 41.4, "axial_b_MHz": {"HSE06": 0.04, "DD-PBE0": 0.18, "r²SCAN": 0.13, "PBEsol": 0.33, "PBEsol on the mesh": 0.25}, "principal_values_in_HSE06_MHz": [16.7, 16.6, 16.6], "quadrupole_coupling_eQVzz/h_MHz": {"HSE06": 6.63, "DD-PBE0": 5.96, "r²SCAN": 6.4, "PBEsol": 5.22, "PBEsol on the mesh": 5.52}, "η_in_HSE06": 0.0}, {"nucleus": "¹¹B", "count": 1, "role": "the defect's own", "place_Å": "0.65 -0.65 -0.65", "from_the_nearest_atom_with_the_most_spin_Å": 2.25, "neighbours": "4 Si at 2.07 to 2.17 Å and 1 Cr at 2.25 Å", "spin_on_each_atom": {"HSE06": 0.065, "DD-PBE0": 0.083, "r²SCAN": 0.077, "PBEsol": 0.104, "PBEsol on the mesh": 0.096}, "spin_in_its_sphere_in_HSE06": {"s": -0.006, "p": 0.012}, "isotropic_a_MHz": {"HSE06": -6.34, "DD-PBE0": -4.72, "r²SCAN": -4.58, "PBEsol": -2.56, "PBEsol on the mesh": -3.59}, "core's_part_of_a_in_HSE06_MHz": -0.68, "axial_b_MHz": {"HSE06": 0.93, "DD-PBE0": 0.73, "r²SCAN": 0.73, "PBEsol": 0.54, "PBEsol on the mesh": 0.64}, "principal_values_in_HSE06_MHz": [-7.27, -7.27, -4.48], "axis_of_b_in_HSE06": "0.58 -0.58 -0.58", "quadrupole_coupling_eQVzz/h_MHz": {"HSE06": -0.64, "DD-PBE0": -0.66, "r²SCAN": -0.67, "PBEsol": -0.69, "PBEsol on the mesh": -0.67}, "η_in_HSE06": 0.0}, {"nucleus": "²⁹Si", "count": 3, "place_Å": "-2.10 2.10 -0.74", "from_the_nearest_atom_with_the_most_spin_Å": 2.48, "neighbours": "4 Si at 2.34 to 2.46 Å and 1 Cr at 2.48 Å", "spin_on_each_atom": {"HSE06": 0.108, "DD-PBE0": 0.128, "r²SCAN": 0.126, "PBEsol": 0.146, "PBEsol on the mesh": 0.14}, "spin_in_its_sphere_in_HSE06": {"s": -0.004, "p": 0.021, "d": 0.009}, "isotropic_a_MHz": {"HSE06": 7.6, "DD-PBE0": 6.26, "r²SCAN": 5.79, "PBEsol": 3.78, "PBEsol on the mesh": 4.09}, "axial_b_MHz": {"HSE06": -0.87, "DD-PBE0": -1.03, "r²SCAN": -1.05, "PBEsol": -1.12, "PBEsol on the mesh": -1.04}, "principal_values_in_HSE06_MHz": [9.3, 7.63, 5.85]}, {"nucleus": "²⁹Si", "count": 3, "place_Å": "1.94 0.58 0.58", "from_the_nearest_atom_with_the_most_spin_Å": 2.59, "neighbours": "1 B at 2.16 Å, 3 Si at 2.37 to 2.46 Å and 1 Cr at 2.59 Å", "spin_on_each_atom": {"HSE06": 0.062, "DD-PBE0": 0.074, "r²SCAN": 0.071, "PBEsol": 0.083, "PBEsol on the mesh": 0.08}, "spin_in_its_sphere_in_HSE06": {"s": -0.003, "p": 0.008, "d": 0.006}, "isotropic_a_MHz": {"HSE06": 4.65, "DD-PBE0": 4.27, "r²SCAN": 4.47, "PBEsol": 3.22, "PBEsol on the mesh": 2.87}, "axial_b_MHz": {"HSE06": -1.54, "DD-PBE0": -1.68, "r²SCAN": -1.76, "PBEsol": -1.76, "PBEsol on the mesh": -1.64}, "principal_values_in_HSE06_MHz": [6.32, 6.05, 1.58], "axis_of_b_in_HSE06": "0.04 0.71 0.71"}, {"nucleus": "²⁹Si", "count": 3, "place_Å": "-3.47 3.47 -2.04", "from_the_nearest_atom_with_the_most_spin_Å": 4.81, "neighbours": "4 Si at 2.34 to 2.36 Å", "spin_on_each_atom": {"HSE06": 0.014, "DD-PBE0": 0.021, "r²SCAN": 0.017, "PBEsol": 0.029, "PBEsol on the mesh": 0.028}, "spin_in_its_sphere_in_HSE06": {"s": 0.002, "d": 0.002}, "isotropic_a_MHz": {"HSE06": -4.43, "DD-PBE0": -4.81, "r²SCAN": -5.03, "PBEsol": -4.76, "PBEsol on the mesh": -5.28}, "axial_b_MHz": {"HSE06": -0.3, "DD-PBE0": -0.42, "r²SCAN": -0.37, "PBEsol": -0.57, "PBEsol on the mesh": -0.49}, "principal_values_in_HSE06_MHz": [-5.03, -4.16, -4.1], "axis_of_b_in_HSE06": "0.57 -0.57 0.59"}, {"nucleus": "²⁹Si", "count": 1, "place_Å": "1.84 -1.84 -1.84", "from_the_nearest_atom_with_the_most_spin_Å": 4.31, "neighbours": "1 B at 2.07 Å and 3 Si at 2.39 Å", "spin_on_each_atom": {"HSE06": 0.007, "DD-PBE0": 0.013, "r²SCAN": 0.007, "PBEsol": 0.02, "PBEsol on the mesh": 0.021}, "spin_in_its_sphere_in_HSE06": {"s": 0.002, "p": -0.005, "d": 0.004}, "isotropic_a_MHz": {"HSE06": -4.46, "DD-PBE0": -5.51, "r²SCAN": -4.57, "PBEsol": -6.06, "PBEsol on the mesh": -7.11}, "axial_b_MHz": {"HSE06": -0.09, "DD-PBE0": -0.19, "r²SCAN": -0.12, "PBEsol": -0.31, "PBEsol on the mesh": -0.25}, "principal_values_in_HSE06_MHz": [-4.63, -4.37, -4.37], "axis_of_b_in_HSE06": "0.58 -0.58 -0.58"}, {"nucleus": "²⁹Si", "count": 3, "place_Å": "-4.80 2.08 2.08", "from_the_nearest_atom_with_the_most_spin_Å": 4.61, "neighbours": "4 Si at 2.35 to 2.36 Å", "spin_on_each_atom": {"HSE06": 0.009, "DD-PBE0": 0.012, "r²SCAN": 0.01, "PBEsol": 0.013, "PBEsol on the mesh": 0.014}, "spin_in_its_sphere_in_HSE06": {"s": 0.002, "p": 0.001, "d": 0.001}, "isotropic_a_MHz": {"HSE06": -3.1, "DD-PBE0": -3.79, "r²SCAN": -3.83, "PBEsol": -4.49, "PBEsol on the mesh": -4.42}, "axial_b_MHz": {"HSE06": -0.22, "DD-PBE0": -0.22, "r²SCAN": -0.2, "PBEsol": -0.2, "PBEsol on the mesh": -0.21}, "principal_values_in_HSE06_MHz": [-3.53, -2.96, -2.8], "axis_of_b_in_HSE06": "0.76 -0.46 -0.46"}, {"nucleus": "²⁹Si", "count": 3, "place_Å": "-0.72 3.44 0.72", "from_the_nearest_atom_with_the_most_spin_Å": 2.79, "neighbours": "4 Si at 2.36 to 2.41 Å and 1 Cr at 2.79 Å", "spin_on_each_atom": {"HSE06": 0.052, "DD-PBE0": 0.063, "r²SCAN": 0.059, "PBEsol": 0.072, "PBEsol on the mesh": 0.069}, "spin_in_its_sphere_in_HSE06": {"p": 0.007, "d": 0.004}, "isotropic_a_MHz": {"HSE06": -0.56, "DD-PBE0": -0.07, "r²SCAN": 0.19, "PBEsol": 0.29, "PBEsol on the mesh": -0.77}, "axial_b_MHz": {"HSE06": -1.31, "DD-PBE0": -1.41, "r²SCAN": -1.5, "PBEsol": -1.48, "PBEsol on the mesh": -1.38}, "principal_values_in_HSE06_MHz": [-3.18, 0.98, 0.53], "axis_of_b_in_HSE06": "0.71 0.00 0.71"}], "agreement_between_methods": {"about": "Each is against HSE06. The overlap is 1 − Σ|s − s′|/Σ(|s| + |s′|) over all atoms, and is 1 where their spins are the same. The counts and the mean are over the shells above that have a principal value of 5 MHz or more in HSE06, and the mean is of the changes' sizes, in the principal value whose axis lies nearest to that of HSE06's largest.", "DD-PBE0": {"overlap_of_the_atoms'_spins": 0.94, "shells_with_the_same_sign_of_a": "5 of 5", "same_strongest_shell": true, "mean_change_in_the_largest_principal_value_percent": 13}, "r²SCAN": {"overlap_of_the_atoms'_spins": 0.95, "shells_with_the_same_sign_of_a": "5 of 5", "same_strongest_shell": false, "mean_change_in_the_largest_principal_value_percent": 22}, "PBEsol": {"overlap_of_the_atoms'_spins": 0.85, "shells_with_the_same_sign_of_a": "5 of 5", "same_strongest_shell": true, "mean_change_in_the_largest_principal_value_percent": 29}}, "host_crystal": {"space_group": "Fd-3m", "primitive_cell_Å": ["0.0000 2.7221 -2.7221", "-2.7221 -2.7221 0.0000", "0.0000 2.7221 2.7221"], "supercell_matrix": [[-3, -6, -3], [-3, 0, 3], [-3, 0, -3]], "nearest_image_Å": 16.3}, "run_times": ["a rough start in PBEsol or PBEsol+U, an HSE06 relaxation, and the couplings in HSE06 and then in the three other methods, and in PBEsol on a mesh, in VASP (217 atoms): 7,538 s on 32 vCPUs (AMD EPYC)."]}